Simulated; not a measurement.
{"formula": "DyCu4In", "space_group": "F-43m", "property": "Bader charges", "method": {"name": "r²SCAN, with Bader's analysis of the density", "program": "our DFT code", "known_error": "In our tests on ten compounds of lanthanides with 4f in the core, our DFT code's charge on the lanthanide was 0.03 to 0.08 e higher than VASP's, and no other element's differed by more."}, "notes": ["A Bader charge is not an oxidation state: in a salt it's usually smaller, and in an alloy it also counts how the atoms share the space.", "Our own script averages the atoms' charges, and gives any maximum of the density on a bond between two like atoms of a non-metal or metalloid to those atoms.", "Electrons between the atoms, as in an electride, count as an atom's unless the density has a maximum there.", "The remaining notes are on the crystal's structure and ground state.", "Dy is calculated as trivalent, with its 4f electrons held in the core, so their moment and levels are left out. Its PAW file is pslibrary's, regenerated with an added f projector that was set by agreement with VASP."], "values": {"mean_charges_e": {"Dy": 1.51, "Cu": -0.35, "In": -0.11}, "mean_basin_volumes_Å3": {"Dy": 15.5, "Cu": 14.1, "In": 20.1}}, "structure": {"cell": {"a": 7.162}, "sites": [["Dy", "4a", 0, 0, 0], ["Cu", "16e", 0.6246, 0.6246, 0.6246], ["In", "4c", 0.25, 0.25, 0.25]], "relaxed_in": "r²SCAN", "starting_structure": "a calculated one from the Materials Project"}, "ground_state": {"method": "r²SCAN", "program": "our DFT code", "energy_above_hull_meV_per_atom": 0, "magnetic_order_without_4f_moments": "none"}, "run_times": {"this_property": ["Our DFT code, r²SCAN single point with Bader charges (6 atoms, 1,024 k-points): 17 s on 4 vCPUs (AMD EPYC)."]}}